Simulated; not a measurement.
{"formula": "Ca3Mg7In4", "space_group": "C2/m", "property": "electric field gradients and quadrupole couplings", "method": {"name": "r²SCAN", "program": "dft", "known_error": "In our tests on 74 crystals, 83 quadrupole couplings of various elements lay typically 10% from the measured ones, and within 25% four times in five, though small ones can be far off."}, "notes": ["The gradients are for atoms at rest. Vzz is the tensor's principal value of largest size. A coupling is the size of eQVzz/h, for the isotope's tabulated quadrupole moment Q (Stone, IAEA, INDC(NDS)-0833, 2021). A site's number counts its element's sites in the structure's order.", "Spin–orbit coupling is left out, which can move the gradients at and beside In. In our tests it moved some heavy elements' by next to nothing, and Bi's in Bi₂Se₃ by over half."], "caution": "Some of these results are doubtful; see the notes after them.", "values": {"sites": {"Ca1": {"Vzz_1e21_V_per_m2": 0.91, "asymmetry": 0.61, "isotope": "43Ca", "quadrupole_coupling_size_MHz": 0.897, "highest_NQR_line_MHz": 0.185}, "Ca2": {"Vzz_1e21_V_per_m2": 1.61, "asymmetry": 0.18, "isotope": "43Ca", "quadrupole_coupling_size_MHz": 1.59, "highest_NQR_line_MHz": 0.34}, "Mg1": {"Vzz_1e21_V_per_m2": -1.02, "asymmetry": 0.61, "isotope": "25Mg", "quadrupole_coupling_size_MHz": 4.89, "highest_NQR_line_MHz": 1.38}, "Mg2": {"Vzz_1e21_V_per_m2": 1.08, "asymmetry": 0.31, "isotope": "25Mg", "quadrupole_coupling_size_MHz": 5.19, "highest_NQR_line_MHz": 1.53}, "Mg3": {"Vzz_1e21_V_per_m2": 0.7, "asymmetry": 0.74, "isotope": "25Mg", "quadrupole_coupling_size_MHz": 3.37, "highest_NQR_line_MHz": 0.932}, "Mg4": {"Vzz_1e21_V_per_m2": 0.71, "asymmetry": 0.43, "isotope": "25Mg", "quadrupole_coupling_size_MHz": 3.4, "highest_NQR_line_MHz": 0.986}, "In1": {"Vzz_1e21_V_per_m2": 8.35, "asymmetry": 0.81, "Vzz_axis": "at 68° to its shortest bond (to Mg)", "isotope": "115In", "quadrupole_coupling_size_MHz": 156, "highest_NQR_line_MHz": 24.6}, "In2": {"Vzz_1e21_V_per_m2": -4.66, "asymmetry": 0.97, "isotope": "115In", "quadrupole_coupling_size_MHz": 86.9, "highest_NQR_line_MHz": 13.3}}}, "structure": {"cell": {"a": 17.248, "b": 4.773, "c": 10.986, "beta": 126.38}, "sites": [["Ca", "2a", 0, 0, 0], ["Ca", "4i", 0.3006, 0, 0.2891], ["Mg", "2c", 0, 0, 0.5], ["Mg", "4i", 0.159, 0, 0.422], ["Mg", "4i", 0.3266, 0, 0.9881], ["Mg", "4i", 0.4895, 0, 0.6854], ["In", "4i", 0.1135, 0, 0.8293], ["In", "4i", 0.3406, 0, 0.737]], "relaxed_in": "r²SCAN", "starting_structure": "a calculated one from the Alexandria database"}, "ground_state": {"method": "r²SCAN", "program": "dft", "energy_above_hull_meV_per_atom": 10, "magnetic_order": "none"}, "notes_on_the_results": {"notes": ["By Löwdin's projections, In1's p orbital along the axis of Vzz holds 1.14 electrons, and the two across it 1.23 each on average; In2's p orbital along the axis of Vzz holds 1.18 electrons, and the two across it 1.13 each on average. These counts move charge from anions to cations, so they compare only between sites with like neighbours, and to about 0.03 electron. In our tests an imbalance of under 0.2 electron followed the gradient poorly.", "At Ca1, Ca2, Mg1, Mg2, Mg3 and Mg4, a coarser mesh of k-points may change the gradient by up to a quarter, or by 0.04 × 10²¹ V/m² where it is small.", "Where the asymmetry is near 1, Vzz's sign and axis say little."]}, "run_times": {"this_property": ["r²SCAN single point with electric field gradients, 2 runs (14 atoms): 19 s (288 k-points) and 34 s (648 k-points) on 16 vCPUs (AMD EPYC).", "r²SCAN single point (14 atoms, 288 k-points): 28 s on 16 vCPUs (AMD EPYC).", "Together these used 22 vCPU-minutes."]}}